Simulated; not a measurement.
{"formula": "Ta2Nb3B6", "space_group": "Cmmm", "property": "Bader charges", "method": {"name": "r²SCAN, with Bader's analysis of the density", "program": "our DFT code", "known_error": "In our tests on over 100 crystals, our DFT code's and VASP's mean charges of an element differed by 0.01 e in the median, and by about 0.3 e at most, in perchlorates, where our DFT code's match a calculation with all the electrons."}, "notes": ["Sites are numbered by element in the order of the structure's list, and are given only where an element's atoms differ by 0.05 e or more.", "A Bader charge is not an oxidation state: in a salt it's usually smaller, and in an alloy it also counts how the atoms share the space.", "Our own script averages the atoms' charges, and gives any maximum of the density on a bond between two like atoms of a non-metal or metalloid to those atoms.", "Electrons between the atoms, as in an electride, count as an atom's unless the density has a maximum there.", "The values leave out spin–orbit coupling."], "structure": {"cell": {"a": 3.148, "b": 22.737, "c": 3.301}, "sites": [["Ta", "4i", 0, 0.3857, 0], ["Nb", "2a", 0, 0, 0], ["Nb", "4j", 0, 0.1943, 0.5], ["B", "4i", 0, 0.2729, 0], ["B", "4j", 0, 0.0823, 0.5], ["B", "4j", 0, 0.4602, 0.5]], "relaxed_in": "r²SCAN", "starting_structure": "a calculated one from the Open Quantum Materials Database"}, "values": {"mean_charges_e": {"Ta": 1.14, "Nb": 1.21, "B": -0.99}, "charges_of_unlike_sites_e": {"Nb1": 1.43, "Nb2": 1.11, "B1": -1.08, "B2": -1.04, "B3": -0.84}, "mean_basin_volumes_Å3": {"Ta": 13.1, "Nb": 12.2, "B": 9.2}}, "ground_state": {"method": "r²SCAN", "program": "our DFT code", "energy_above_hull_meV_per_atom": 5, "magnetic_order": "none"}, "run_times": {"this_property": ["Our DFT code, r²SCAN single point with Bader charges (11 atoms, 880 k-points): 12 s on 16 vCPUs (AMD EPYC)."]}}